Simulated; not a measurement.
{"formula": "NaYb2OsO6", "space_group": "Pmn2_1", "property": "electric field gradients and quadrupole couplings", "method": {"name": "r²SCAN", "program": "dft", "known_error": "These runs use the DFT code's usual PAW data, as the ground state did."}, "notes": ["The gradients are for atoms at rest. Vzz is the tensor's principal value of largest size. A coupling is the size of eQVzz/h, for the isotope's tabulated quadrupole moment Q (Stone, IAEA, INDC(NDS)-0833, 2021). A site's number counts its element's sites in the structure's order.", "Spin–orbit coupling is left out, which can move the gradients at and beside Yb and Os. In our tests it moved some heavy elements' by next to nothing, and Bi's in Bi₂Se₃ by over half.", "We haven't compared a gradient at Os with measurement, so the known error doesn't cover it.", "The gradients are those of the magnetic state, whose order, uneven filling of the orbitals or slight distortion can give a site a gradient or an asymmetry that the structure's symmetry forbids. Where it makes a site's atoms differ, the largest is given. An NQR line leaves out the hyperfine field of that order, which would split it.", "The gradient at Os depends on how its open d shell is filled, which spin–orbit coupling, left out here, can change. In our tests on four salts of Fe with nearly degenerate d orbitals, the splittings were mostly 1.6 to 3 times too large.", "The remaining notes are on the crystal's structure and ground state.", "r²SCAN binds trivalent Yb too weakly, by about 0.6 eV for each Yb atom beyond its usual error, and divalent YbCl₂ by 0.4, in our tests against measurement. It also puts Yb's filled 4f levels too high, which narrows the gap of a compound of divalent Yb or closes it.", "Beside the open 4f shell of trivalent Ce, Eu or Yb, the gap in r²SCAN usually opens at the 4f levels, and was 4 to 8 times too narrow in our tests on five oxides.", "The magnetic orders were compared without spin–orbit coupling, which is strong on Os, and can change which is lowest.", "r²SCAN can choose the wrong magnetic order, or give one to a crystal that really has none."], "caution": "The crystal's structure or ground state is in some doubt; see the notes after the results.", "values": {"sites": {"Na": {"Vzz_1e21_V_per_m2": -2.94, "asymmetry": 0.44, "isotope": "23Na", "quadrupole_coupling_size_MHz": 7.4, "highest_NQR_line_MHz": 3.82}, "Yb": {"Vzz_1e21_V_per_m2": null}, "Os": {"Vzz_1e21_V_per_m2": -7.49, "asymmetry": 0.07, "Vzz_axis": "at 12° to its shortest bond (to O)", "isotope": "189Os", "quadrupole_coupling_size_MHz": 156, "highest_NQR_line_MHz": 77.9}, "O1": {"Vzz_1e21_V_per_m2": 4.93, "asymmetry": 0.22, "isotope": "17O", "quadrupole_coupling_size_MHz": 3.05, "highest_NQR_line_MHz": 0.906}, "O2": {"Vzz_1e21_V_per_m2": 4.32, "asymmetry": 0.15, "isotope": "17O", "quadrupole_coupling_size_MHz": 2.67, "highest_NQR_line_MHz": 0.798}, "O3": {"Vzz_1e21_V_per_m2": 6.0, "asymmetry": 0.34, "isotope": "17O", "quadrupole_coupling_size_MHz": 3.71, "highest_NQR_line_MHz": 1.09}, "O4": {"Vzz_1e21_V_per_m2": 5.95, "asymmetry": 0.15, "isotope": "17O", "quadrupole_coupling_size_MHz": 3.68, "highest_NQR_line_MHz": 1.1}}}, "structure": {"cell": {"a": 8.857, "b": 5.626, "c": 5.34}, "sites": [["Na", "2a", 0, 0.2176, 0], ["Yb", "4b", 0.2051, 0.7453, 0.0744], ["Os", "2a", 0, 0.7584, 0.576], ["O", "2a", 0, 0.5827, 0.8892], ["O", "2a", 0, 0.9273, 0.2635], ["O", "4b", 0.1537, 0.9676, 0.7308], ["O", "4b", 0.1583, 0.5532, 0.4346]], "relaxed_in": "r²SCAN", "starting_structure": "a guess, made by putting other elements into another crystal's structure, and relaxing or resizing it with learned potentials"}, "ground_state": {"method": "r²SCAN", "program": "dft", "energy_above_hull_meV_per_atom": 22, "magnetic_order": "ferrimagnetic", "kind_of_order_is_decided_in_this_method": false}, "notes_on_the_results": {"notes": ["In 10²¹ V/m², Vzz comes out as −10.7 (asymmetry 0.67) at Yb. That isn't given as a value, since the f shell may be partly filled, and this calculation can't be relied on for which of its orbitals are filled.", "Among the atoms of Os, Vzz lies along 2 different directions.", "By Löwdin's projections in the DFT code, Os's d orbitals hold 5.65 electrons, and dxy + dx²−y² − (dxz + dyz)/2 − dz² is +0.06, with z along the axis of Vzz. These counts move charge from anions to cations, so they compare only between sites with like neighbours, and to about 0.03 electron. A positive imbalance makes Vzz more positive, but uneven p orbitals, which aren't counted, often outweigh it.", "The remaining notes are on the crystal's structure and ground state.", "The crystal's relaxation began in space group P2_1/c with 20 atoms in the primitive cell, and didn't keep that symmetry.", "Started from a learned potential's guess instead, DFT relaxes the crystal into another form, with space group P2_1/c and 12.10 Å³ per atom, which is 5 meV per atom lower."]}, "run_times": {"this_property": ["r²SCAN single point with electric field gradients (40 atoms, 90 k-points, spin-polarised): 2.5 min on 16 vCPUs (Intel Xeon).", "r²SCAN single point (40 atoms, 90 k-points, spin-polarised): 14 min on 16 vCPUs (Intel Xeon).", "Together these used 4.5 vCPU-hours."]}}